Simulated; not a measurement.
{"formula": "Ca2FeO4", "space_group": "Cmce", "property": "band gap", "method": {"name": "HSE06, without phonons or spin–orbit coupling", "program": "dft", "known_error": "In our tests HSE06 left no gap in two magnets that are measured to have one of about 1 eV or more."}, "notes": ["The calculation keeps the crystal's symmetry, so it could miss a gap that needs orbitals or charges to order, or atoms to pair.", "The remaining notes are on the crystal's structure and ground state.", "r²SCAN+U can choose the wrong magnetic order, or give one to a crystal that really has none."], "caution": "The crystal's structure or ground state is in some doubt; see the notes after the results.", "structure": {"cell": {"a": 5.306, "b": 11.613, "c": 5.419}, "sites": [["Ca", "8f", 0, 0.1435, 0.4843], ["Fe", "4a", 0, 0, 0], ["O", "8e", 0.25, 0.4845, 0.25], ["O", "8f", 0, 0.1639, 0.0462]], "relaxed_in": "r²SCAN+U (U = 2.5 eV on Fe)", "starting_structure": "a calculated one, made by putting other elements into a structure from the Materials Project or the Crystallography Open Database and relaxing it with the learned potential PET-OMat"}, "values": {"band_gap_eV": 0.0, "sizes_of_the_largest_moments_within_atomic_spheres_μB": {"Fe": 3.47}}, "ground_state": {"method": "r²SCAN+U", "program": "dft", "energy_above_hull_meV_per_atom": 1, "band_gap_eV": 0.0, "magnetic_order": "antiferromagnetic", "kind_of_order_is_decided_in_this_method": false}, "notes_on_the_results": {"notes": ["The bands touch, cross or nearly do, so any gap is under 0.05 eV.", "The band edges aren't followed once the gap has closed, so how far the bands overlap or have crossed is unknown.", "The remaining notes are on the crystal's structure and ground state.", "The magnetic order is undecided, since the lowest states are too close to rank with confidence.", "The crystal comes out as a metal with its U, which suits insulators: a U favours moments, and an order of charges or orbitals that would open a gap can be missed."]}, "run_times": {"this_property": ["HSE06 single point with band energies, 2 runs (28 atoms, 75 k-points, bands at 10 k-points, spin-polarised): 68 to 72 s each on 32 vCPUs (AMD EPYC).", "PBEsol+U single point, 2 runs (28 atoms, 8 k-points, spin-polarised): 9 s each on 4 vCPUs (AMD EPYC).", "PBEsol+U search for the lowest filling of the orbitals (28 atoms, 8 k-points, spin-polarised, light settings): 1.7 min on 4 vCPUs (AMD EPYC).", "Together these used 83 vCPU-minutes."]}}